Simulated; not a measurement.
{"film": "amorphous Ga–Zn oxide (Ga:Zn = 1:5)", "defect": "one added O", "series": "Added O atoms in amorphous Ga–Zn oxide (Ga:Zn = 1:5), from site to site", "method": "Plane-wave PAW DFT in our DFT code, at the one k-point (¼, ¼, ¼) and at the film's own fixed lattice. r²SCAN found the structures, with the middle of a smooth cutoff at 330 eV in the searches and then at 540 eV. HSE06, DD-PBE0 and HISS are single points at those structures, at 510 eV. DD-PBE0 has 1/ε∞ = 0.288 of exact exchange, by the film's calculated ε∞, and HISS is a double range-separated hybrid. An even number of electrons was relaxed without spin, and then tested for a lower magnetic state in r²SCAN, but in the hybrids only at a peroxide's saddles with a narrow gap. \"HSE06, relaxed\" is no single point, but has each structure converged again in HSE06. At each charge DFT relaxed starting structures about the site. Where a first round of those gave a form of the wanted sort, with an even number of electrons, a learned potential proposed more. The lowest form of that sort was taken, which needn't be the lowest in the cell. Where hops were searched, it then settled, step by step, into any lower minimum that it reaches with its charge kept, either over less than 0.2 eV or, if that minimum is no hop away, by a way no higher than its lowest hop. The film wasn't annealed about it. At −2 the added O is an oxide ion like the rest, and is taken to be the one that is left over when all O are matched to the perfect film's sites by the least movement. At 0 two O are bonded, as a peroxide. The first starts lay within about 3.5 Å of the chosen O, and were followed wherever they relaxed to. The charge −1, which has one hole within 4.2 Å of the added O, was searched from their forms. A single hole counts as trapped if two atoms have at least 0.45 of its spin in r²SCAN, by Hirshfeld's moments. r²SCAN tends to spread a hole, and to distort the film too little about it. It may find none where a hybrid would, and the hybrids' single points may bind one too weakly. That, or a missed form, would make the correlation energy U too low. So a hole was also relaxed in HSE06 directly, with the metals pushed back from one O near the defect, and the spin set there. It began from r²SCAN's lowest minimum, or from the form with no hole, and r²SCAN's starts may include its result. In \"HSE06, relaxed\", levels and comparisons between sites take the lower of the two forms, unless that hole went over 4.2 Å away. Where it's over 0.1 eV the lower, those comparisons leave out the other methods' values that involve this charge, as a film's means always do. They leave out those values in every method where HSE06's hole didn't stay at the defect, and r²SCAN's lies over 0.2 eV above one that spread or went elsewhere. A formation energy has the Fermi level at the same method's conduction edge, counts O from ½O₂ at rest, and has Kumagai and Oba's correction for a charge's images. A level (q/q′) is the Fermi level at which those charges' lowest forms tie. Unless they say otherwise, levels are counted from the same method's conduction edge in the perfect cell, with its atoms at rest, so a positive one is in the band. The valence edge is that cell's highest filled level, and a level under it means that the holes would rather be in the band. Two charges' forms may lie at different places, and what is calculated from both then includes the energy of that move. The edges are from a 2×2×2 mesh through Γ. Electrons that spread over more than a quarter of the atoms are the band's, and give no value. Atoms' charges and spins, lengths and harmonic wavenumbers are r²SCAN's, the last with all but the defect's own atoms held. A free energy adds the ideal gases, those atoms' modes and an O₂'s spin states, less the chosen O's three modes for each O of the film that those atoms include or replace, and no other change in the film's vibrations or edges. To see whether the glass itself had relaxed, each of r²SCAN's forms was undone and relaxed, which can miss a gain. A form one hop away wasn't, and may include one. It's the end of a hop that was recorded, and others may end lower. In, Ga and Zn count as bonded to O, F or N within 2.65, 2.35 and 2.5 Å, and to Cl within 0.35 more. Two anions are bonded within 2.1 Å, or 2.3 with Cl. A metal's count of O leaves out an added O₂. Its bond to O is broken or made if it passes that length by 0.15 Å on both sides. Coordinates are in Å from the middle of the defect's anions, or from the O that has most of a lone hole, as are a form's distances to the chosen site and to other forms. The film's change leaves out any atom that is added or taken out, with its bonds.", "film's_making": "The film is modelled by 7 cubic, periodic and stoichiometric cells of 150 atoms, with no surface and no hydrogen of their own. A learned potential cooled each from a melt, at 30 K/ps from 1,900 to 700 K, at no pressure. Most compositions were cooled more slowly, but those like this one then tend to crystallise. 1 more of this film's cells was dropped for beginning to crystallise. r²SCAN relaxed the cells to zero pressure, though a cube keeps a shear stress of about 1 GPa, and aged them: it put a vacancy (neutral, and +2) or a proton at each O, or a hydride beside each metal atom, relaxed, undid that and relaxed again, and kept any form that was over 0.04 eV lower with no O–O or metal–metal bond. A wider search can still find lower ones. A sputtered or ALD film isn't made so, and its structure may differ.", "known_errors": "At 30 sites of ten such defects in three compositions, r²SCAN's search was repeated with up to twice the starts and other random shakes. Of their 55 forms, 51 kept their energy within 0.05 eV. The other four differed by 0.3 to 0.5 eV (20 to 35% of r²SCAN's mean gap), two each way, so a search can miss a lower form. In cells four times as large, relaxed again in r²SCAN at the lower cutoff and with no new search, 55 formation energies moved by 0.13 eV, and 39 levels by 0.12 (root mean squares; both about 9% of that gap). Those of charged added O, of two holes and of two trapped electrons moved by up to 0.5. At the same structures, 16 r²SCAN levels differed in VASP by 0.04 eV, and 47 formation energies by 0.08 (root mean squares; 3 and 6% of that gap). From each method's conduction edge, 27 two-electron levels of added O, and of N, F or Cl in an O's place, lay on average 0.60 eV higher in r²SCAN than in the RPA with G₀W₀'s edge, and 0.42 higher in HSE06 (20 and 14% of G₀W₀'s gap). DD-PBE0's and HISS's differed from the RPA's by 2 and 4% of it (root mean squares).", "lab_check": "No energy or level of this defect in an amorphous film was compared with a measurement, so those and their trends with composition are unchecked. We found no sound measured energy of a peroxide of In, Ga or Zn. In crystals, the enthalpies of making Li₂O₂, SrO₂ and BaO₂ from their metals' oxides and O₂ were compared with measured ones, at 298 K and with r²SCAN's harmonic modes. HSE06's were too high by 0.29 eV for each added O (a root mean square; 49% of their size), which misses our bar of 0.2 eV, DD-PBE0's by 49%, HISS's by 41% and r²SCAN's by 27%. HSE06's changes between metals were off by 17% of the measured changes, within our bar of 50%. HSE06's gap of amorphous InGaZnO₄ is 21% under measured ones, and DD-PBE0's and HISS's are 8 to 9% over.", "cell": {"atoms": "Ga12 Zn60 O78", "side_Å": 12.43, "film's_density_g/cm³": 5.27}, "site": "cell 2, site 108, an O that was chosen at random, apart from its cell's others", "cell's_gap_eV": {"r²SCAN": 1.29, "HSE06": 2.49, "DD-PBE0": 3.56, "HISS": 3.38, "HSE06, relaxed": 2.52}, "calculated_static_permittivity_in_the_correction": 11.1, "charges": [{"charge": "0", "starting_structures": "39", "it_is": "a peroxide ion", "bonds": ["O–O at 1.505 Å"], "its_anions": [{"atom": "O", "its_metals_(and_how_many_O_each_has)": "Zn at 1.99 Å (4 O), Zn at 2.02 Å (4 O)", "Bader_charge_e": -0.72}, {"atom": "O", "its_metals_(and_how_many_O_each_has)": "Zn at 2.05 Å (4 O), Zn at 2.12 Å (5 O)", "Bader_charge_e": -0.67}], "from_the_chosen_site_Å": 3.22, "film's_change": {"furthest_move": "Zn by 0.94 Å", "move_over_0.5_Å": "2 Zn", "bonds_broken": "1 Zn–O", "bonds_made": "1 Zn–O"}, "atoms_within_3.5_Å_xyz": "O -0.55 -0.51 0.08; O 0.55 0.51 -0.08; Zn -0.48 -1.36 -1.74; Zn -0.36 2.19 -0.80; Zn -0.54 -2.01 1.38; Zn 2.36 -0.07 -1.03; O -1.06 2.34 1.03; Zn -2.60 1.16 0.36; O 1.44 -1.90 -1.62; Ga 0.56 2.17 2.01; O -0.33 0.02 -3.10; O -2.79 0.51 -1.42; O 2.96 -1.09 0.82", "its_own_atoms'_wavenumbers_cm⁻¹": [811, 458, 424, 310, 254, 221], "formation_energy_eV": {"r²SCAN": 0.45, "HSE06": 0.64, "DD-PBE0": 0.63, "HISS": 0.61, "HSE06, relaxed": 0.62}, "to_add_for_a_free_energy_eV": {"against": "0.2 bar of O₂"}}, {"charge": "−1", "starting_structures": "8, of which 6 spread the hole over many atoms", "its_anions": [{"atom": "O", "its_metals_(and_how_many_O_each_has)": "Zn at 1.94 Å (4 O), Zn at 2.02 Å (4 O), Zn at 2.07 Å (4 O), Zn at 2.11 Å (4 O)", "Bader_charge_e": -1.12, "spin": 0.34}], "atoms_with_at_least_0.1_of_the_hole's_spin": [{"atom": "O", "its_metals_(and_how_many_O_each_has)": "Zn at 1.94 Å (4 O), Zn at 1.94 Å (4 O), Zn at 1.97 Å (4 O)", "Bader_charge_e": -1.02, "spin": 0.44, "is_the_defect's_own_atom": false}, {"atom": "O", "its_metals_(and_how_many_O_each_has)": "Zn at 1.94 Å (4 O), Zn at 2.02 Å (4 O), Zn at 2.07 Å (4 O), Zn at 2.11 Å (4 O)", "Bader_charge_e": -1.12, "spin": 0.34, "from_the_first_Å": 2.42, "is_the_defect's_own_atom": true}], "from_the_chosen_site_Å": 2.73, "film's_change": {"furthest_move": "O by 1.26 Å", "move_over_0.5_Å": "1 O", "bonds_broken": "2 Zn–O"}, "atoms_within_3.5_Å_xyz": "O 0.00 0.00 0.00; Zn 0.21 1.79 -0.72; Zn 0.89 -1.29 -1.28; Zn -1.28 -0.53 1.53; Zn 1.76 -0.18 1.15; O 0.32 0.13 2.40; O 2.14 -1.82 0.15; O -0.72 -2.13 -1.77; O -1.66 2.03 -1.44; O -2.96 0.22 1.00; Zn 0.06 2.08 2.35; O -0.18 3.06 0.72; O 2.93 1.21 0.66; Zn -1.19 -3.04 0.11; Ga -3.00 1.37 -0.38; O 1.47 2.27 -2.04; O 2.43 -0.70 -2.37", "formation_energy_eV": {"r²SCAN": -0.75, "HSE06": -0.56, "DD-PBE0": -1.02, "HISS": -0.98, "HSE06, relaxed": -0.6}, "of_which_the_images'_correction_in_r²SCAN_eV": 0.14, "the_hole_as_it_relaxed_in_HSE06_directly,_with_that_method's_lengths_and_spins": {"its_anions": [{"atom": "O", "its_metals_(and_how_many_O_each_has)": "Zn at 1.95 Å (4 O), Zn at 1.95 Å (4 O), Zn at 1.99 Å (4 O)", "spin": 0.55}], "atoms_with_at_least_0.1_of_the_hole's_spin": [{"atom": "O", "its_metals_(and_how_many_O_each_has)": "Zn at 1.95 Å (4 O), Zn at 1.95 Å (4 O), Zn at 1.99 Å (4 O)", "spin": 0.55, "is_the_defect's_own_atom": true}, {"atom": "O", "its_metals_(and_how_many_O_each_has)": "Zn at 1.96 Å (4 O), Zn at 2.05 Å (4 O), Zn at 2.07 Å (4 O), Zn at 2.13 Å (4 O)", "spin": 0.37, "from_the_first_Å": 2.32, "is_the_defect's_own_atom": false}], "from_the_chosen_site_Å": 4.7, "from_the_other_charges'_forms_Å": {"0": 6.4, "−2": 0.3}, "film's_change": {"furthest_move": "O by 1.21 Å", "move_over_0.5_Å": "1 O", "bonds_broken": "2 Zn–O", "bonds_made": "1 Zn–O"}, "formation_energy_eV": {"HSE06, relaxed": -0.6}}}, {"charge": "−2", "starting_structures": "39", "it_is": "an oxide ion", "its_anions": [{"atom": "O", "its_metals_(and_how_many_O_each_has)": "Zn at 1.96 Å (4 O), Zn at 1.99 Å (4 O), Zn at 2.00 Å (4 O), Zn at 2.06 Å (4 O)", "Bader_charge_e": -1.28}], "from_the_chosen_site_Å": 4.97, "film's_change": {"furthest_move": "O by 1.29 Å", "move_over_0.5_Å": "1 O and 2 Zn", "bonds_broken": "3 Zn–O", "bonds_made": "1 Zn–O"}, "atoms_within_3.5_Å_xyz": "O 0.00 0.00 0.00; Zn 1.27 -0.31 -1.47; Zn -1.57 -0.64 -1.04; Zn -0.40 1.93 -0.33; Zn 1.08 0.72 1.60; O -0.42 -0.13 -2.65; O 1.24 2.48 0.59; O -0.47 0.30 2.83; O -1.94 2.31 0.76; Ga -2.05 1.01 2.15; O 2.49 1.05 -1.98; O -2.22 -2.50 -0.76; O -3.18 -0.22 1.44", "its_own_atoms'_wavenumbers_cm⁻¹": [506, 413, 384], "formation_energy_eV": {"r²SCAN": -1.51, "HSE06": -1.82, "DD-PBE0": -2.74, "HISS": -2.72, "HSE06, relaxed": -1.84}, "of_which_the_images'_correction_in_r²SCAN_eV": 0.56, "to_add_for_a_free_energy_eV": {"against": "0.2 bar of O₂", "100 °C": 0.39}}], "between_the_charges'_forms_in_r²SCAN_Å": {"0 and −1": 4.5, "0 and −2": 6.6, "−1 and −2": 2.7}, "levels_from_the_conduction_edge_eV": {"(0/−2)": {"r²SCAN": -0.98, "HSE06": -1.23, "DD-PBE0": -1.69, "HISS": -1.67, "HSE06, relaxed": -1.23}, "(0/−1)": {"r²SCAN": -1.21, "HSE06": -1.2, "DD-PBE0": -1.65, "HISS": -1.6, "HSE06, relaxed": -1.23}, "(−1/−2)": {"r²SCAN": -0.76, "HSE06": -1.25, "DD-PBE0": -1.73, "HISS": -1.74, "HSE06, relaxed": -1.23}}, "those_levels_over_the_valence_edge_eV": {"(0/−2)": {"r²SCAN": 0.31, "HSE06": 1.26, "DD-PBE0": 1.87, "HISS": 1.72, "HSE06, relaxed": 1.29}, "(0/−1)": {"r²SCAN": 0.09, "HSE06": 1.29, "DD-PBE0": 1.91, "HISS": 1.79, "HSE06, relaxed": 1.3}, "(−1/−2)": {"r²SCAN": 0.54, "HSE06": 1.23, "DD-PBE0": 1.83, "HISS": 1.65, "HSE06, relaxed": 1.29}}, "correlation_energy_U,_the_second_electron's_level_less_the_first's_eV": {"r²SCAN": 0.45, "HSE06": -0.05, "DD-PBE0": -0.08, "HISS": -0.14, "HSE06, relaxed": -0.01}, "stablest_of_these_charges_at_the_conduction_edge,_before_any_hop": {"r²SCAN": "−2", "HSE06": "−2", "DD-PBE0": "−2", "HISS": "−2", "HSE06, relaxed": "−2"}, "those_methods_agree_on_it": true, "note_on_the_runs": "A run of rough relaxations has up to four, with the time of all and the steps of the longest.", "run_times": ["rough r²SCAN relaxations of a search, in our DFT code, 33 runs (150 to 151 atoms): 48 to 1,853 s each on 4 vCPUs (AMD EPYC, Intel Xeon).", "relaxations with a learned potential, and not DFT, 2 runs (151 atoms): 5 s each on one shared H100.", "r²SCAN relaxation and single point, in our DFT code, 4 runs (150 to 151 atoms): 180 to 1,023 s each on 8 vCPUs (AMD EPYC, Intel Xeon).", "single points in HSE06, DD-PBE0, HISS, with the search for lower states, in our DFT code, 4 runs (150 to 151 atoms): 37 to 111 s each on one H100.", "HSE06 relaxation and single point, in our DFT code, 5 runs (150 to 151 atoms): 19 to 66 s each on one H100.", "r²SCAN force constants by finite differences, in our DFT code, 3 runs (150 to 151 atoms): 318 to 404 s each on 8 vCPUs (AMD EPYC, Intel Xeon).", "the molecule O₂ in each method, in our DFT code (2 atoms): 270 s on 8 vCPUs (AMD EPYC).", "single points in r²SCAN, HSE06, DD-PBE0, HISS, with the search for lower states, in our DFT code (150 atoms): 101 s on one H100.", "single points in HSE06, with the search for lower states, in our DFT code (150 atoms): 35 s on one H100."]}